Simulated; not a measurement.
{"formula": "Nb2Te3O11", "space_group": "P2_12_12", "property": "band gap under pressure", "method": {"name": "r²SCAN, from cells of slightly less and more volume with the shape and atoms relaxed, at 0 K", "program": "dft", "known_error": "In our tests of r²SCAN on nine mostly stiff crystals without moments, the gap's dE/d ln V was on average 1.0 eV from the measured one and its dE/dP 7 meV per GPa, though a soft crystal's error per GPa can be many times that."}, "notes": ["The slopes leave out spin–orbit coupling, which can change them.", "The remaining notes are on the crystal's structure and ground state.", "In a wide-gap oxide of Ti, V, Nb, Ta, Mo or W, the gap in r²SCAN is typically 0 to 15% below the measured edge of absorption, by our tests."], "caution": "Some of these results are doubtful; see the notes after them.", "values": {"gap_slope_with_pressure_meV_per_GPa": -53.4, "gap_slope_with_log_volume_eV": 3.01, "least_direct_gap_slope_with_log_volume_eV": 3.01, "hydrostatic_bulk_modulus_GPa": 56.5}, "structure": {"cell": {"a": 7.8, "b": 15.764, "c": 4.028}, "sites": [["Nb", "4c", 0.1284, 0.3983, 0.2523], ["Te", "2a", 0, 0, 0.1372], ["Te", "4c", 0.1902, 0.2032, 0.8587], ["O", "2b", 0, 0.5, 0.1959], ["O", "4c", 0.0819, 0.6722, 0.2114], ["O", "4c", 0.1366, 0.1148, 0.1597], ["O", "4c", 0.1461, 0.9563, 0.8063], ["O", "4c", 0.1485, 0.3933, 0.697], ["O", "4c", 0.2486, 0.782, 0.8123]], "relaxed_in": "r²SCAN", "starting_structure": "a measured one from the Crystallography Open Database"}, "ground_state": {"method": "r²SCAN", "program": "dft", "energy_above_hull_meV_per_atom": 0, "band_gap_eV": 3.03, "band_gap_with_spin_orbit_eV": 3.01, "magnetic_order": "none"}, "notes_on_the_results": {"notes": ["With 2% less and more volume (steps of 0.02 in ln V), and the shape and atoms relaxed, the pressure changes by +1.22 and −1.04 GPa, which is a bulk modulus of 56.5 GPa. Each 1% of volume changes a by 0.41%, b by 0.13% and c by 0.45%.", "The r²SCAN gap changes by −64 meV when squeezed and by +56 meV when stretched, so dE/d ln V is 3.01 eV and dE/dP is −53.4 meV per GPa.", "The gap stays direct, so the least direct gap has nearly the same slope.", "Its elastic constants didn't settle whether the structure is mechanically stable, and these results are for it with its symmetry kept."]}, "run_times": {"this_property": ["r²SCAN relaxation in a fixed cell, 8 runs (32 atoms, 80 k-points): from 47 s (4 steps) to 1.8 min (7 steps) on 16 vCPUs (AMD EPYC), summing to 9.7 min.", "r²SCAN single point with band energies, 3 runs (32 atoms, 16 k-points, bands at 46 k-points): 28 to 30 s each on 16 vCPUs (AMD EPYC), summing to 86 s.", "Together these used 3.0 vCPU-hours."]}}